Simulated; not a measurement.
{"formula": "CaAl2Si6O16", "space_group": "P1", "property": "second-order optical susceptibility", "method": {"name": "r²SCAN perturbation theory to third order, for the electrons at low frequency with the ions held", "program": "The DFT code, with our own scripts for the figures over directions", "known_error": "In our tests on 17 crystals with gaps over 1.5 eV in r²SCAN, a main entry was typically 15% from the one measured with infrared light and at worst 3 times it, in NaNO₂, and small entries were far rougher."}, "notes": ["The response has local fields but no excitons, and keeps r²SCAN's own gap, which is about 5.3 eV on its k-mesh, though a mesh can miss the band edges.", "d is half of χ⁽²⁾, in Voigt's notation with x, y and z along a, b and c. Symmetry, and Kleinman's at low frequency, gives the entries that aren't listed, and all change sign in the inverted crystal.", "A powder's d is Kurtz and Perry's root mean square over orientations, which ignores phase matching. The largest d is a size, without its sign.", "Miller's ratio is the powder's d over the cube of the mean linear susceptibility.", "The remaining notes are on the crystal's structure and ground state.", "The gap in r²SCAN is typically 20 to 30% too narrow, by our tests."], "structure": {"cell": {"a": 4.846, "b": 8.372, "c": 8.674, "alpha": 89.61, "beta": 89.75, "gamma": 89.21}, "sites": [["Ca", "1a", 0.0194, 0.0132, -0.0132], ["Al", "1a", 0.0005, 0.8516, 0.6662], ["Al", "1a", 0.7959, 0.717, 0.1661], ["Si", "1a", 0.0412, 0.2319, 0.6693], ["Si", "1a", 0.2878, 0.2118, 0.3312], ["Si", "1a", 0.3, 0.8496, 0.3336], ["Si", "1a", 0.5184, 0.7317, 0.8471], ["Si", "1a", 0.5586, 0.3628, 0.8394], ["Si", "1a", 0.7839, 0.3459, 0.1596], ["O", "1a", 0.0371, 0.2193, 0.2026], ["O", "1a", 0.0796, 0.8428, 0.1909], ["O", "1a", 0.1589, 0.2596, 0.4969], ["O", "1a", 0.1447, 0.8226, 0.4918], ["O", "1a", 0.2215, 0.8202, 0.8274], ["O", "1a", 0.2882, 0.2595, 0.7954], ["O", "1a", 0.4164, 0.0351, 0.3245], ["O", "1a", 0.4682, 0.5408, 0.884], ["O", "1a", 0.5308, 0.332, 0.2812], ["O", "1a", 0.5522, 0.7304, 0.3078], ["O", "1a", 0.6702, 0.8125, -0.0049], ["O", "1a", 0.6871, 0.2685, 0.9924], ["O", "1a", 0.703, 0.748, 0.6965], ["O", "1a", 0.7903, 0.3575, 0.7044], ["O", "1a", 0.8968, 0.5199, 0.1403], ["O", "1a", 0.9309, 0.0567, 0.7088]], "relaxed_in": "r²SCAN", "starting_structure": "a calculated one from the Materials Project"}, "values": {"powder_d_pm_per_V": 0.16, "largest_d_with_pump_and_harmonic_polarised_alike_pm_per_V": 0.32, "light_polarised_for_that_d": "at θ = 84° from z and φ = 31° from x", "d_pm_per_V": {"d16": -0.19, "d13": 0.12, "d11": -0.11, "d31": -0.07, "d23": -0.05, "d22": 0.04, "d12": -0.04, "d33": 0.01, "d32": 0.01, "d14": 0.0}, "refractive_indices_for_light_polarised": {"at θ = 64° from z and φ = 10° from x": 1.509, "at θ = 82° from z and φ = −84° from x": 1.518, "at θ = 28° from z and φ = 170° from x": 1.53}, "miller_ratio_pm_per_V": 0.072}, "ground_state": {"method": "r²SCAN", "program": "dft", "energy_above_hull_meV_per_atom": 43, "magnetic_order": "none"}, "run_times": {"this_property": ["r²SCAN DFPT Raman tensors and χ⁽²⁾ with their ground state (25 atoms, 16 k-points, 45-point k-mesh for the density and further k-points of its own for the field's response): 2.2 min on 16 vCPUs (Intel Xeon)."]}}